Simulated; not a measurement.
{"formula": "CuZn2InS4", "space_group": "I-42m", "property": "doping limits", "method": {"name": "r²SCAN supercells of the charged native defects, at one k-point, corrected for their size, and set against HSE06's band edges", "program": "VASP 6.6.1, with our DFT code for the band edges and the permittivity, and pydefect 0.10.1 for the correction", "known_error": "Where two crystals' limits differed by 0.75 eV or more, the one with the lower value had reached the higher measured carrier density in 26 of 26 p-type pairs, mostly against three oxides, and 36 of 47 n-type ones, and in wide gaps the limits can be too hopeful by 0.7 eV or more."}, "notes": ["The limits are from vacancies of Cu, Zn, In and S; interstitial Cu, Zn, In and S; the antisites S on Cu, S on Zn, S on In, Cu on S, Zn on S, Zn on Cu, In on S, In on Cu, In on Zn, Cu on Zn, Cu on In and Zn on In. Net charges are in brackets, with any spin. With its electrons paired, each is taken at its usual charges, or, if it has none, at growing charges of both signs, up to one that is too great for it, and beyond 4 only as far as its ions' full charges lead. Unpaired electrons are tried where one of those states has a level for them. A listed state needn't be the defect's stable one anywhere in the gap, and at a high charge may include carriers that the host traps beside it. The supercell has 48 atoms, and its images lie 10.2 Å apart. There, at one mean-value k-point, away from Γ, VASP relaxed 80 defect structures with PBEsol, and then, with r²SCAN, each defect's best at each charge that it held. A relaxation stops, often at its first step in the second functional, once it is predicted to gain under 4 meV more in the first or 8 meV in the second, and that gain is counted. One that runs out of steps may have up to 50 meV left. The size correction (after Kumagai and Oba) uses a static permittivity of 9.5 to 9.8 by axis.", "A limit is the Fermi level at which the first of these native defects costs nothing, and says nothing of whether a dopant dissolves or is shallow.", "The remaining notes are on the crystal's structure and ground state.", "r²SCAN puts Cu's and Ag's filled d levels too high, so such a compound's gap is typically 0.6 to 1.1 eV too narrow, and can close."], "structure": {"cell": {"a": 5.454, "c": 10.958}, "sites": [["Cu", "2a", 0, 0, 0], ["Zn", "4d", 0, 0.5, 0.25], ["In", "2b", 0, 0, 0.5], ["S", "8i", 0.2362, 0.2362, 0.1286]], "relaxed_in": "r²SCAN", "starting_structure": "a calculated one from the Materials Project"}, "values": {"host_band_gap_eV": 2.04, "p_type_limit_above_valence_band_eV": 0.4, "n_type_limit_below_conduction_band_eV": 0.42, "growth_for_these_limits": "the best for each doping"}, "ground_state": {"method": "r²SCAN", "program": "our DFT code", "energy_above_hull_meV_per_atom": 5, "magnetic_order": "none"}, "notes_on_the_results": {"notes": ["Aligned by the mean electrostatic potential, HSE06's valence-band top lies 0.67 eV below r²SCAN's, and its conduction-band bottom 0.16 eV above r²SCAN's, whose gap is 1.21 eV with the supercell's settings. The chemical potentials are bounded by the crystal's competing phases, calculated in our DFT code with r²SCAN at 0 K. Any lower form of its own formula is ignored. These energies put the crystal 5 meV per atom above its competing phases of other formulas, which is within the functional's error, so it is taken as level with them, which narrows the chemical potentials' range or fixes them.", "p-type limit: 0.40 eV, counted from the valence-band top into the gap. With the Fermi level there, In on Zn (+) and Zn on Cu (+) cost nothing. This is with chemical potentials, counted from the elements at 0 K, of −0.59 eV for Cu, −1.91 eV for Zn, −1.86 eV for In and −0.05 eV for S, in equilibrium with solid ZnS from the Materials Project, solid CuInS₂ from the Materials Project, solid Cu₂InS₃ from Alexandria and solid CuIn₅S₈ from the Materials Project. The limit depends on how stable solid Cu₂InS₃ really is, for which only a predicted structure was used.", "In that growth, with the Fermi level at the valence-band top, the formation energies, in the order in which the donors would pin it, are −0.40 eV for In on Zn (+), −0.40 eV for Zn on Cu (+), −0.11 eV for In on Cu (2+), 1.75 eV for interstitial Zn (2+), 1.84 eV for the S vacancy (2+), 1.87 eV for S on Zn (2+), 0.97 eV for interstitial Cu (+), 3.25 eV for interstitial In (3+), 3.45 eV for Cu on S (3+), 3.71 eV for In on S (3+), 1.66 eV for In on Cu (+, spin 1/2), 3.44 eV for interstitial In (2+, spin 1/2), 1.77 eV for S on Zn (+, spin 1/2), 1.92 eV for S on Cu (+), 3.85 eV for Zn on S (2+), 3.90 eV for In on S (2+, spin 1/2), 2.05 eV for S on In (+), 2.42 eV for the S vacancy (+, spin 1/2), 3.11 eV for Cu on S (+), 4.03 eV for interstitial In (+), 4.56 eV for In on S (+) and 4.60 eV for Zn on S (+, spin 1/2). Where a defect costs more at a greater charge, by these energies it never takes that charge with the Fermi level in the gap. In on Zn (+) has 4 S at 2.48 Å, where Zn had 4 S at 2.34 Å.", "n-type limit: 0.42 eV, counted from the conduction-band bottom into the gap. With the Fermi level there, Cu on Zn (−) costs nothing. This is with chemical potentials, counted from the elements at 0 K, of −0.08 eV for Cu, −0.89 eV for Zn, −0.33 eV for In and −1.07 eV for S, in equilibrium with solid ZnS from the Materials Project, solid CuInS₂ from the Materials Project, solid CuIn₅S₈ from the Materials Project and solid InS from the Materials Project.", "In that growth, with the Fermi level at the conduction-band bottom, the formation energies, in the order in which the acceptors would pin it, are −0.42 eV for Cu on Zn (−), −0.36 eV for Zn on In (−), −0.32 eV for the Cu vacancy (−), 0.01 eV for the Zn vacancy (2−), 0.06 eV for Cu on In (2−), 1.34 eV for the In vacancy (3−), 0.51 eV for Cu on In (−, spin 1/2), 1.64 eV for the In vacancy (2−, spin 1/2), 0.90 eV for the Zn vacancy (−, spin 1/2), 2.03 eV for In on Zn (2−, spin 1/2), 2.23 eV for the S vacancy (2−), 3.44 eV for Cu on S (3−), 1.31 eV for In on Zn (−), 4.54 eV for Zn on S (3−, spin 1/2), 5.20 eV for In on S (3−), 3.94 eV for interstitial S (2−), 4.03 eV for In on S (2−, spin 1/2), 2.17 eV for the S vacancy (−, spin 1/2), 4.54 eV for Zn on S (2−), 2.87 eV for Cu on S (−), 3.29 eV for In on S (−), 3.84 eV for Zn on S (−, spin 1/2) and 3.84 eV for interstitial S (−, spin 1/2). Where a defect costs more at a greater charge, by these energies it never takes that charge with the Fermi level in the gap. Cu on Zn (−) has 4 S at 2.31 Å, where Zn had 4 S at 2.34 Å.", "S on Cu (3+), S on Cu (2+), S on Zn (4+), S on Zn (3+), S on In (3+), S on In (2+), Cu on S (2+), Zn on S (4+), Zn on S (3+), In on S (5+) and In on S (4+) are left out, since each doesn't hold that charge here, and takes electrons from the valence band or from distant atoms. Cu on S (2−) and Zn on S (4−) are left out, since each doesn't hold that charge here, and gives electrons to the conduction band or to distant atoms. Whether a defect holds a charge was tested only in PBEsol or r²SCAN, so a state that is left out might be held with the Fermi level between r²SCAN's band edge and HSE06's. The p-type limit lies beyond r²SCAN's own band edge, so such a state could pin the Fermi level sooner."]}, "run_times": {"this_property": ["Our DFT code, r²SCAN single point (8 atoms, 75 k-points): 5 s on 4 vCPUs (Intel Xeon 6975P-C).", "Our DFT code, HSE06 single point (8 atoms, 5×5×5 k-mesh): 33 s on 16 vCPUs (AMD EPYC).", "Our DFT code, r²SCAN single point with band energies (8 atoms, 147 k-points, bands at 4 k-points): 5 s on 4 vCPUs (Intel Xeon 6975P-C).", "Our DFT code, r²SCAN DFPT Γ-point phonons, permittivity and Born charges with their ground state (8 atoms, 147 k-points, further k-points of its own for the field's response): 79 s on 4 vCPUs (Intel Xeon 6975P-C).", "pydefect, finite-size charge corrections, 126 runs: 2 to 6 s each on 4 vCPUs, summing to 4.8 min.", "Its runs, timed or not, include those on the perfect crystal, and any on an element, but not those behind its hull of competing phases."]}}